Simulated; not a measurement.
{"formula": "Al2Se2S", "space_group": "Imm2", "property": "second-order optical susceptibility", "method": {"name": "r²SCAN perturbation theory to third order, for the electrons at low frequency with the ions held, on the structure from r²SCAN+rVV10", "program": "The DFT code, with our own scripts for the figures over directions", "known_error": "In our tests on 17 crystals with gaps over 1.5 eV in r²SCAN, a main entry was typically 15% from the one measured with infrared light and at worst 3 times it, in NaNO₂, and small entries were far rougher."}, "notes": ["The response has local fields but no excitons, and keeps r²SCAN's own gap, which is about 2.7 eV on its k-mesh, though a mesh can miss the band edges.", "d is half of χ⁽²⁾, in Voigt's notation with x, y and z along a, b and c. Symmetry, and Kleinman's at low frequency, gives the entries that aren't listed, and all change sign in the inverted crystal.", "A powder's d is Kurtz and Perry's root mean square over orientations, which ignores phase matching. The largest d is a size, without its sign.", "Miller's ratio is the powder's d over the cube of the mean linear susceptibility.", "The remaining notes are on the crystal's structure and ground state.", "The gap in r²SCAN+rVV10 is typically 20 to 30% too narrow, by our tests."], "values": {"powder_d_pm_per_V": 7.92, "largest_d_with_pump_and_harmonic_polarised_alike_pm_per_V": 11.1, "light_polarised_for_that_d": "at θ = 57° from z and φ = 90° from x", "d_pm_per_V": {"d32": 10.1, "d31": -8.39, "d33": -3.19}, "refractive_indices_for_light_polarised": {"along a": 2.279, "along b": 2.252, "along c": 2.232}, "miller_ratio_pm_per_V": 0.116}, "structure": {"cell": {"a": 3.814, "b": 11.353, "c": 5.498}, "sites": [["Al", "4d", 0, 0.1558, 0], ["Se", "4d", 0, 0.3386, 0.2267], ["S", "2a", 0, 0, 0.2333]], "relaxed_in": "r²SCAN+rVV10", "starting_structure": "a calculated one, made by putting other elements into a structure from the Materials Project or the Crystallography Open Database and relaxing it with the learned potential PET-OMat"}, "ground_state": {"method": "r²SCAN+rVV10", "program": "dft", "energy_above_hull_meV_per_atom": 19, "magnetic_order": "none"}, "run_times": {"this_property": ["r²SCAN DFPT Raman tensors and χ⁽²⁾ with their ground state (5 atoms, 72 k-points, 576-point k-mesh for the density and further k-points of its own for the field's response): 59 s on 16 vCPUs (AMD EPYC)."]}}